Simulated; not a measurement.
{"formula": "La3Au2Sn4", "space_group": "C2/m", "property": "relaxed structure and formation energy", "method": {"name": "r²SCAN", "program": "our DFT code", "known_error": "On alloys and other crystals with few anions or none in our tests, it missed measured formation enthalpies by 0.05 eV per atom and volumes by 1.5% on average. Its competing phases and elements may have used any of our builds. Put on one zero, their energies agreed within 0.13 meV per atom in nine of ten, but about one magnetic run in fifty ended in another state."}, "notes": ["The values with spin–orbit coupling rest on a further run, with no atom moved. All the others leave it out. In our tests on six compounds, our DFT code and VASP differed by 0.01 eV per atom on average in the coupling's effect on the formation energy.", "The hull is built from a list of measured and predicted phases of these elements, in the same method. Most of those were relaxed by a learned potential and then loosely by DFT, which in a few left the potential's cell as it was.", "In our tests the cohesive energies of 22 transition metals missed by 0.4 eV per atom on average, and a compound carries its elements' errors in proportion.", "The states at the Fermi level are averaged over about 0.1 eV.", "A label such as La1 counts that element's sites, in the structure's order.", "The formation energy is relative to double hcp La, fcc Au and grey Sn.", "Our list of phases has no other structure of this formula, so none was compared.", "r²SCAN puts grey tin, the reference for Sn, about 0.1 eV per atom too far below white tin, the metal (against the real difference in Mehl et al., arXiv:2010.07168). So a metal's formation energy can be about 0.1 eV too high for each Sn atom, as our fit to measured intermetallics also finds, with a wide scatter. That changes its energy above the hull only where elemental Sn is a competing phase."], "caution": "Some of these results are doubtful; see the notes after them.", "structure": {"cell": {"a": 12.025, "b": 4.694, "c": 9.204, "beta": 102.75}, "sites": [["La", "2a", 0, 0, 0], ["La", "4i", 0.3321, 0, 0.3372], ["Au", "4i", 0.3654, 0, 0.6931], ["Sn", "4i", 0.0441, 0, 0.3688], ["Sn", "4i", 0.3031, 0, 0.9576]], "relaxed_in": "r²SCAN", "before_relaxation": {"source": "a calculated one from the Alexandria database", "space_group": "C2/m", "cell": {"a": 11.607, "b": 4.844, "c": 9.268, "beta": 108.34}, "sites": [["La", "2a", 0, 0, 0], ["La", "4i", 0.3587, 0, 0.3158], ["Au", "4i", 0.3292, 0, 0.6591], ["Sn", "4i", 0.078, 0, 0.3986], ["Sn", "4i", 0.2953, 0, 0.9417]]}}, "values": {"formation_energy_eV_per_atom": -0.853, "energy_above_hull_meV_per_atom": 26, "cohesive_energy_eV_per_atom": 4.37, "band_gap_eV": 0.0, "states_at_fermi_level_per_eV_per_atom": 0.62, "unenhanced_sommerfeld_coefficient_mJ_per_K2_per_mol_of_atoms": 1.46, "density_g_per_cm3": 8.43, "volume_Å3_per_atom": 28.15, "magnetic_order": "none", "formation_energy_with_spin_orbit_eV_per_atom": -0.866, "band_gap_with_spin_orbit_eV": 0.0, "states_at_fermi_level_with_spin_orbit_per_eV_per_atom": 0.59, "dimensions_of_bonding": 3, "is_polar": false, "nearest_neighbours_Å": {"Au–Sn": 2.7, "La–Au": 3.21, "La–Sn": 3.29}, "neighbours": {"La1": "8 Sn (4 at 3.29, 2 at 3.32 and 2 at 3.75 Å) and 4 Au at 3.75 Å", "La2": "4 Au (1 at 3.21, 2 at 3.31 and 1 at 3.71 Å) and 8 Sn at 3.43 to 3.68 Å", "Au": "3 Sn at 2.70 Å and 6 La (3 at 3.21 to 3.31 and 3 at 3.71 to 3.75 Å)", "Sn1": "2 Au at 2.70 Å, 1 Sn at 2.84 Å and 6 La at 3.32 to 3.64 Å", "Sn2": "1 Au at 2.70 Å, 2 Sn at 2.86 Å and 6 La at 3.29 to 3.75 Å"}, "lowest_mixture_of_other_formulas": [{"formula": "LaAuSn", "space_group": "P6_3mc", "share_of_atoms": 0.667, "formation_energy_eV_per_atom": -0.956, "structure_is_from": "the Materials Project"}, {"formula": "La3Sn5", "space_group": "Fdd2", "share_of_atoms": 0.178, "formation_energy_eV_per_atom": -0.801, "structure_is_by_analogy": true}, {"formula": "La2Sn5", "space_group": "Cmmm", "share_of_atoms": 0.156, "formation_energy_eV_per_atom": -0.641, "structure_is_from": "the Materials Project"}], "energy_above_that_mixture_meV_per_atom": 26}, "notes_on_the_results": {"notes": ["DFT reaches this structure both by itself and after a learned potential has taken the relaxation's first steps. No distortion of lower symmetry was looked for, except any that an order of spins or orbitals brings, so the crystal may be unstable against one.", "The crystal's relaxation moved far from the starting structure.", "No lower state came from starting with parallel or opposed spins."]}, "run_times": {"relaxation_and_ground_state": ["The learned potential PET-MAD, first guess at the structure, which DFT may not use (9 atoms): 13 s on 4 vCPUs (AMD EPYC).", "Our DFT code, r²SCAN single point, 5 runs (9 atoms): from 25 s (162 k-points, light settings) to 40 s (50 k-points, spin-polarised) on 4 vCPUs (Intel Xeon), summing to 2.7 min.", "Our DFT code, r²SCAN single point, 9 runs: from 13 s (9 atoms, 162 k-points, spin-polarised, light settings) to 69 s (18 atoms, 96 k-points, spin-polarised, light settings) on 16 vCPUs (Intel Xeon), summing to 4.5 min.", "Our DFT code, r²SCAN relaxation, 3 runs (9 atoms): from 12 s (60 k-points, 6 steps) to 48 s (180 k-points, 8 steps) on 16 vCPUs (Intel Xeon), summing to 79 s.", "Our DFT code, r²SCAN single point with band energies (9 atoms, 200 k-points, bands at 252 k-points): 36 s on 16 vCPUs (Intel Xeon).", "Our DFT code, r²SCAN single point with density of states (9 atoms, 100 k-points, 800-point k-mesh for the density of states): 21 s on 16 vCPUs (Intel Xeon).", "Our DFT code, r²SCAN+SOC single point with density of states (9 atoms, 100 k-points, 800-point k-mesh for the density of states): 53 s on 16 vCPUs (Intel Xeon).", "Together these used 2.2 vCPU-hours."]}}